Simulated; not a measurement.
{"formula": "Sr3Al3N5", "space_group": "P-1", "property": "band gap", "method": {"name": "HSE06, without phonons or spin–orbit coupling, but for the values that name the coupling", "program": "dft", "known_error": "In our tests on 150 semiconductors to which it gave 1 to 4 eV, HSE06 missed the measured gap by 0.3 eV on average, and was up to about 1 eV too narrow in ionic ones."}, "notes": ["HSE06's band edges were sought on its k-mesh, at points where the ground state's bands lie at or near their edges, and where its own levels pointed to a narrower gap. So a place that symmetry doesn't fix is usually taken from those bands, and is only rough.", "Coordinates of k are in the reciprocal axes of the conventional cell."], "structure": {"cell": {"a": 5.729, "b": 7.249, "c": 8.57, "alpha": 108.91, "beta": 102.72, "gamma": 96.12}, "sites": [["Sr", "2i", 0.1638, 0.1556, 0.2083], ["Sr", "2i", 0.1693, 0.3582, 0.8787], ["Sr", "2i", 0.3115, 0.9229, 0.6085], ["Al", "2i", 0.2006, 0.4615, 0.5758], ["Al", "2i", 0.3891, 0.6144, 0.2912], ["Al", "2i", 0.4104, 0.8178, 0.9735], ["N", "2i", 0.1236, 0.5516, 0.387], ["N", "2i", 0.2706, 0.0194, 0.9111], ["N", "2i", 0.2815, 0.7197, 0.1213], ["N", "2i", 0.3249, 0.225, 0.5317], ["N", "2i", 0.4487, 0.6081, 0.7818]], "relaxed_in": "r²SCAN", "starting_structure": "a calculated one from the Materials Project"}, "values": {"band_gap_eV": 3.35, "gap_type": "indirect", "valence_top_at": "near k = (0.12, 0.31, −0.5)", "conduction_bottom_at": "Γ", "least_direct_gap_eV": 3.54, "least_direct_gap_at": "Γ", "band_gap_with_spin_orbit_eV": 3.36}, "ground_state": {"method": "r²SCAN", "program": "dft", "energy_above_hull_meV_per_atom": 0, "band_gap_eV": 2.7, "magnetic_order": "none"}, "notes_on_the_results": {"notes": ["The gap with spin–orbit coupling is HSE06's, plus the 0.01 eV that the coupling adds to the gap in r²SCAN on this structure."]}, "run_times": {"this_property": ["HSE06 single point with band energies (22 atoms, 36 k-points, bands at 8 k-points): 24 s on 16 vCPUs (AMD EPYC).", "r²SCAN+SOC single point with band energies (22 atoms, 36 k-points, with a search for the band edges over many further k-points): 21 s on 16 vCPUs (AMD EPYC).", "Together these used 12 vCPU-minutes.", "Of these, the runs added for a study of the band edges with spin–orbit coupling (methods run: r²SCAN+SOC) used 5.6 vCPU-minutes.", "A calculation may also rest on runs that weren't added for it."]}}